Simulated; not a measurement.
{"material": "amorphous Si₉₀B₁₀ oxynitride with 85% N", "family": "silicate glasses and oxynitrides", "design": {"base": "Si", "second": "B", "second_percent": 10, "third": null, "third_percent": 0, "fourth": null, "fourth_percent": 0, "nitrogen": 85}, "nominal_atomic_percent": {"B": 4.22, "N": 49.11, "O": 8.67, "Si": 38.0}, "method": "One cell of this glass, which learned potentials quenched from the melt and DFT then relaxed. One cell's values scatter about the glass's. Springs kept the hot anions from pairing. So fast a quench leaves more disorder than a real glass has, and the composition may really crystallise or unmix. VASP then calculated the cells in r²SCAN+rVV10 at one k-point, without spin. A cell counts as relaxed if no force is over 0.15 eV/Å. A learned potential proposes how the ions follow a strain or a field, and directions in which it slides are pinned. That can leave one cell's modulus a fifth too high. The moduli are Voigt's averages, an upper bound. Neighbours are counted within 1.32 times the cation's usual distance to its three nearest anions, and their means are over the cations. The mean bond length averages each kind of bond's median. The formation energy is from the elements' crystals and molecules, whose runs had their own cutoff and k-meshes, with no correction. The electrons' responses are plain r²SCAN's. The spectrum is of independent electrons on a finer mesh, with the empty bands raised by HSE06's shift. Tauc's line is fitted where α is 30,000 to 200,000 per cm, and no gap is given where it ends well below the cells' lowest transitions. The index is at 633 nm, from ε∞ in a finite field, with that spectrum's dispersion.", "check_against_measurements": {"summary": "Against measurements on dense films and bulk glasses of oxides and oxynitrides, this method's mean error, and its root-mean-square error in a change, were: density 1% low and 5% (45 cases); Young's modulus 18% low and 21% (29 cases); index 1% high and 3% (34 cases); dielectric constant κ 3% low and 37% (76 cases); Tauc gap 13% low and 23% (31 cases, and 1 with no value). Over amorphous materials of all sorts, they were 1% high and 2% for 50 bond lengths, and 1% high and 13% for 53 coordination numbers. No formation energy or thermal conductivity was compared.", "properties": {"density": {"bar": "met", "least_change_taken_as_resolved": "12%"}, "Young's modulus": {"bar": "missed, with an error in a change of 21% (23% among films), against a bar of 11% and 64% for predicting no change", "least_change_taken_as_resolved": "26%"}, "refractive index": {"bar": "missed, with an error in a change of 4.1% among films, against a bar of 3.5% and 19% for predicting no change", "least_change_taken_as_resolved": "7%"}, "dielectric constant κ": {"bar": "missed, with an error in a change of 37% (45% among films), against a bar of 15% and 90% for predicting no change", "least_change_taken_as_resolved": "45%"}, "Tauc gap": {"bar": "missed, with an error in a change of 23%, against a bar of 9% and 39% for predicting no change", "least_change_taken_as_resolved": "26%"}, "mean bond length": {"bar": "missed, with an error in a change of 2.7% among films, against a bar of 2% and 22% for predicting no change", "least_change_taken_as_resolved": "4%"}, "mean coordination number": {"bar": "missed, with an error in a change of 13% (15% among films), against a bar of 10% and 69% for predicting no change", "least_change_taken_as_resolved": "17%"}}}, "atoms_in_the_cell": {"B": 4, "N": 50, "O": 9, "Si": 39}, "density_g_per_cm3": 2.841, "youngs_modulus_gpa": 209.717, "mean_coordination": 3.93, "mean_bond_length_angstrom": 1.703, "formation_energy_ev_per_atom": -1.281, "static_dielectric_constant": 7.541, "refractive_index": 1.949, "tauc_gap_ev": 3.952, "bulk_modulus_gpa": 142.531, "shear_modulus_gpa": 83.568, "electronic_dielectric_constant": 3.692, "hse06_gap_between_levels_at_gamma_ev": 3.583, "failures": [], "structure_from_the_learned_potential": {"cubic_cell_side_angstrom": 10.508, "positions_angstrom": {"B": [[9.333, 5.281, 1.676], [8.879, 7.601, 8.699], [4.26, 0.419, 4.638], [7.966, 4.163, 10.495]], "N": [[4.786, 1.693, 4.173], [2.334, 6.483, 2.047], [5.757, 1.17, 9.4], [7.584, 1.106, 3.492], [10.145, 4.122, 8.187], [6.123, 0.988, 1.59], [8.266, 0.057, 9.777], [9.917, 10.046, 7.719], [3.978, 4.389, 3.239], [6.469, 7.923, 0.289], [3.531, 7.883, 5.604], [6.292, 8.023, 5.88], [9.607, 1.862, 1.8], [1.855, 5.727, 7.14], [1.017, 6.542, 10.005], [9.924, 10.066, 3.611], [1.286, 2.04, 6.945], [1.289, 3.874, 2.538], [6.709, 5.637, 2.51], [5.745, 4.398, 4.91], [2.248, 3.581, 8.646], [0.79, 3.936, 5.342], [7.894, 10.168, 5.702], [3.543, 7.753, 10.389], [0.059, 1.751, 9.658], [8.313, 9.707, 1.591], [8.129, 7.954, 3.628], [0.153, 8.053, 1.935], [5.238, 9.093, 8.484], [3.15, 4.898, 0.436], [3.692, 0.111, 10.42], [1.956, 9.08, 3.723], [8.177, 1.871, 7.772], [7.914, 2.747, 10.225], [1.143, 1.54, 3.993], [3.14, 0.266, 5.526], [0.802, 9.579, 10.149], [9.326, 4.36, 0.586], [1.261, 6.429, 4.407], [9.586, 1.438, 5.586], [7.185, 4.628, 7.549], [3.416, 3.125, 6.004], [5.46, 6.656, 8.458], [9.117, 8.068, 10.019], [9.993, 7.073, 7.95], [6.965, 5.156, 10.256], [1.612, 0.719, 1.782], [1.371, 8.467, 6.448], [9.569, 5.268, 3.11], [5.063, 9.844, 4.066]], "O": [[3.594, 0.925, 7.931], [7.767, 5.948, 5.044], [8.471, 3.67, 5.8], [9.325, 8.08, 5.809], [7.724, 7.978, 8.069], [4.005, 2.622, 0.378], [4.98, 6.999, 3.684], [4.847, 4.074, 8.859], [8.604, 6.476, 1.403]], "Si": [[2.734, 4.778, 2.111], [2.587, 6.511, 0.319], [6.991, 6.377, 0.955], [2.932, 1.564, 6.628], [1.056, 10.463, 3.298], [1.453, 7.523, 3.03], [8.108, 6.229, 3.47], [0.811, 2.205, 2.441], [2.058, 4.032, 6.698], [2.094, 10.438, 0.379], [8.591, 3.583, 7.443], [5.009, 7.821, 9.714], [7.401, 1.45, 9.237], [6.084, 5.12, 8.753], [0.556, 5.836, 8.408], [4.572, 0.059, 8.864], [4.985, 8.19, 4.763], [9.261, 8.816, 2.673], [2.476, 9.211, 5.388], [0.493, 2.256, 5.392], [10.04, 0.039, 9.366], [8.023, 0.884, 1.859], [4.417, 3.322, 4.596], [6.156, 7.943, 7.567], [0.765, 2.793, 8.486], [3.548, 3.767, 9.777], [5.926, 0.728, 3.303], [2.048, 6.928, 5.92], [9.539, 2.652, 0.315], [5.35, 5.423, 3.529], [7.159, 4.656, 5.799], [7.83, 9.056, 0.11], [10.313, 8.485, 6.997], [4.946, 1.31, 0.403], [7.864, 8.489, 5.29], [0.55, 4.885, 3.931], [0.197, 7.944, 0.163], [8.776, 0.491, 4.478], [8.83, 0.575, 6.838]]}}, "structure_relaxed_by_dft": {"cubic_cell_side_angstrom": 10.504, "positions_angstrom": {"B": [[9.34, 5.283, 1.671], [8.868, 7.583, 8.697], [4.248, 0.423, 4.638], [7.953, 4.161, 10.501]], "N": [[4.788, 1.7, 4.179], [2.34, 6.487, 2.04], [5.756, 1.167, 9.395], [7.585, 1.092, 3.5], [10.146, 4.118, 8.169], [6.115, 0.999, 1.603], [8.26, 0.045, 9.752], [9.915, 10.034, 7.715], [3.969, 4.395, 3.253], [6.459, 7.923, 0.287], [3.535, 7.881, 5.605], [6.289, 8.004, 5.871], [9.601, 1.882, 1.804], [1.852, 5.715, 7.134], [1.021, 6.533, 10.001], [9.92, 10.063, 3.619], [1.288, 2.049, 6.948], [1.292, 3.874, 2.522], [6.702, 5.622, 2.504], [5.744, 4.401, 4.912], [2.242, 3.581, 8.673], [0.79, 3.928, 5.329], [7.891, 10.15, 5.713], [3.52, 7.779, 10.367], [0.054, 1.747, 9.661], [8.327, 9.713, 1.577], [8.118, 7.957, 3.619], [0.158, 8.051, 1.938], [5.227, 9.091, 8.468], [3.184, 4.913, 0.441], [3.695, 0.115, 10.415], [1.961, 9.075, 3.72], [8.172, 1.871, 7.774], [7.9, 2.739, 10.24], [1.144, 1.537, 3.993], [3.125, 0.272, 5.521], [0.794, 9.572, 10.147], [9.318, 4.366, 0.58], [1.28, 6.418, 4.404], [9.586, 1.432, 5.6], [7.187, 4.628, 7.542], [3.411, 3.129, 6.006], [5.459, 6.656, 8.456], [9.106, 8.045, 10.018], [9.98, 7.055, 7.939], [6.954, 5.156, 10.252], [1.605, 0.724, 1.775], [1.371, 8.46, 6.449], [9.571, 5.274, 3.105], [5.061, 9.846, 4.071]], "O": [[3.588, 0.927, 7.927], [7.766, 5.948, 5.031], [8.464, 3.659, 5.785], [9.338, 8.073, 5.785], [7.725, 7.994, 8.05], [4.01, 2.626, 0.397], [4.982, 6.998, 3.67], [4.845, 4.064, 8.848], [8.592, 6.482, 1.421]], "Si": [[2.738, 4.783, 2.108], [2.593, 6.517, 0.313], [6.981, 6.376, 0.954], [2.934, 1.569, 6.624], [1.054, 10.453, 3.293], [1.461, 7.519, 3.032], [8.106, 6.233, 3.452], [0.811, 2.202, 2.444], [2.037, 4.024, 6.685], [2.097, 10.428, 0.379], [8.587, 3.574, 7.435], [5.0, 7.826, 9.708], [7.4, 1.446, 9.24], [6.079, 5.115, 8.749], [0.558, 5.828, 8.406], [4.568, 0.063, 8.86], [4.984, 8.189, 4.754], [9.259, 8.819, 2.671], [2.476, 9.207, 5.39], [0.491, 2.251, 5.388], [10.033, 0.032, 9.363], [8.037, 0.892, 1.871], [4.415, 3.327, 4.605], [6.152, 7.94, 7.559], [0.766, 2.79, 8.495], [3.551, 3.765, 9.78], [5.926, 0.735, 3.311], [2.054, 6.923, 5.922], [9.533, 2.662, 0.314], [5.349, 5.422, 3.526], [7.164, 4.66, 5.796], [7.826, 9.049, 0.108], [10.307, 8.472, 6.993], [4.948, 1.311, 0.405], [7.865, 8.47, 5.287], [0.552, 4.885, 3.928], [0.193, 7.936, 0.16], [8.774, 0.485, 4.494], [8.822, 0.568, 6.847]]}}, "run_times": ["melt and quench on the learned potential PET-MAD-S 1.6 (with VASP's single points, to correct its pressure), 6 runs (97 to 104 atoms): 5,908 to 11,233 s each on 4 vCPUs (AMD EPYC).", "r²SCAN+rVV10 relaxation in VASP, 6 runs (97 to 104 atoms): 244 to 436 s each on 16 vCPUs (AMD EPYC, Intel Xeon).", "r²SCAN response to a field in VASP, 4 runs (97 to 104 atoms): 385 to 1,206 s each on 16 vCPUs (AMD EPYC, Intel Xeon).", "r²SCAN+rVV10 force constants in VASP, 4 runs (97 to 104 atoms): 518 to 547 s each on 16 vCPUs (AMD EPYC).", "r²SCAN+rVV10 elastic constants in VASP, 6 runs (97 to 104 atoms): 432 to 785 s each on 16 vCPUs (AMD EPYC, Intel Xeon).", "HSE06 levels in VASP, 4 runs (97 to 104 atoms): 72 to 151 s each on 16 vCPUs (AMD EPYC, Intel Xeon).", "r²SCAN optical spectrum in VASP, 4 runs (97 to 104 atoms): 232 to 619 s each on 16 vCPUs (AMD EPYC, Intel Xeon)."]}